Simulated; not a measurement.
{"formula": "Pr5Ni6In11", "space_group": "Cmmm", "property": "orbital make-up of the electronic states", "method": {"name": "r²SCAN, with Löwdin's projections of the states", "program": "our DFT code", "known_error": "In our tests on 61 crystals, our DFT code and VASP agreed within 0.05 eV on a centre and 1 point on a share nine times in ten, but another choice of orbitals often changes a share by 10 to 60% of itself, and typically moves a centre by 0.1 eV, or by 0.3 for an early metal's d and 0.7 for a metal's p."}, "notes": ["Our DFT code projects the states on free atoms' orbitals, made orthogonal by Löwdin's method, and our own script averages over energy, so counts and shares are approximate.", "A shell's centre is the mean energy of the middle 80% of its filled states, over all its element's atoms, and its marks are the means around their 10% and 90% points. Its count includes its share of the bonds, so a formally empty shell has one too.", "Energies are from the Fermi level, and states are counted down to −12 eV, or −17 for Pr 5d, In 5s and In 5p. A shell may have gaps between its marks, so its centre is a mean and needn't be a level. Weight in a distant band can pull a mark far out, and the centre too.", "Densities of states are of both spins, and are converged to about 5%, except beside narrow peaks and in dips. Those at the Fermi level are averaged over about 0.1 eV, so beside a steep edge they take in its tail.", "The rest of the states lies in shells that aren't named, such as most elements' outer s, or in no orbital, as between the atoms. Most metals' empty p shells aren't projected on, so their neighbours' counts and shares take in part of that weight.", "The d shell of Pr is wide enough to take in part of the neighbours' states, so its weight in the filled states and at the Fermi level can be too high.", "These states are calculated without spin–orbit coupling, which would split In 5p.", "The remaining notes are on the crystal's structure and ground state.", "Pr is calculated as trivalent, with its 4f electrons held in the core, so their moment and levels are left out. Its PAW file is pslibrary's, regenerated with an added f projector that was set by agreement with VASP."], "structure": {"cell": {"a": 14.638, "b": 14.64, "c": 4.417}, "sites": [["Pr", "2a", 0, 0, 0], ["Pr", "8q", 0.1378, 0.3273, 0.5], ["Ni", "4i", 0, 0.4084, 0], ["Ni", "8q", 0.083, 0.1384, 0.5], ["In", "2c", 0.5, 0, 0.5], ["In", "4g", 0.339, 0, 0], ["In", "4h", 0.1931, 0, 0.5], ["In", "4i", 0, 0.2259, 0], ["In", "8p", 0.1906, 0.1555, 0]], "relaxed_in": "r²SCAN", "starting_structure": "a calculated one from the Materials Project"}, "values": {"filled_shells": {"Pr 5d": {"electrons_per_atom": 2.3, "centre_eV": -2.35, "lower_mark_eV": -6.0, "upper_mark_eV": -0.5}, "Ni 3d": {"electrons_per_atom": 8.9, "centre_eV": -1.8, "lower_mark_eV": -2.7, "upper_mark_eV": -0.9}, "In 5s": {"electrons_per_atom": 1.1, "centre_eV": -5.98, "lower_mark_eV": -8.5, "upper_mark_eV": -2.5}, "In 5p": {"electrons_per_atom": 2.2, "centre_eV": -2.94, "lower_mark_eV": -6.8, "upper_mark_eV": -0.7}}, "states_at_the_fermi_level_per_eV_per_atom": 0.36, "mean_states_per_eV_per_atom_in_ranges_from_the_fermi_level": {"−1.5 to 0 eV": 0.81, "−0.3 to 0 eV": 0.36, "0 to 0.3 eV": 0.4, "0 to 1.5 eV": 0.55}, "shares_at_the_fermi_level_percent": {"Ni 3d": 35, "Pr 5d": 28, "In 5p": 27, "In 5s": 4, "the rest": 6}, "states_at_the_fermi_level_per_eV_per_atom_of_its_element": {"Pr 5d": 0.44, "Ni 3d": 0.46, "In 5s": 0.031, "In 5p": 0.19}}, "ground_state": {"method": "r²SCAN", "program": "our DFT code", "energy_above_hull_meV_per_atom": 0, "magnetic_order_without_4f_moments": "none"}, "notes_on_the_results": {"notes": ["Within 1.5 eV of the Fermi level the density of states, per eV and atom and averaged over about 0.1 eV, is highest (2.32) at the lower end of that range. Within 1.5 eV of the Fermi level it is lowest (0.34) at −0.10 eV."]}, "run_times": {"this_property": ["Our DFT code, r²SCAN single point with density of states (22 atoms, 128 k-points, 735-point k-mesh for the density of states): 1.9 min on 16 vCPUs (AMD EPYC)."]}}